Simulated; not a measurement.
{"formula": "Ag2PbTiF8", "space_group": "P2/m", "property": "effective masses", "method": {"name": "r²SCAN without spin–orbit coupling or phonons, as the bare bands' conductivity masses, averaged over each edge's carriers at 300 K", "program": "The DFT code and BoltzTraP2 26.3.1"}, "notes": ["A carrier's mass is the harmonic mean over directions.", "The distance to the next band is the least at one k-point, among the states within 0.1 eV of the edge.", "Spin–orbit coupling on its heavy atoms can change the masses markedly.", "Values are capped at 50 mₑ. A heavier mass is only rough, and the interpolation's noise can make it far too light.", "Coordinates of k are in the reciprocal axes of the conventional cell.", "The remaining notes are on the crystal's structure and ground state.", "r²SCAN puts Cu's and Ag's filled d levels too high, so such a compound's gap is typically 1 to 2 eV too narrow, and can close."], "caution": "Some of these results are doubtful; see the notes after them.", "values": {"electron_mass_mₑ": 6.1, "electron_masses_by_direction_mₑ": {"along b": 3.2, "at 7° from a": 8.8, "at 7° from the normal to the ab plane": 15}, "electron_density_of_states_mass_mₑ": 6.0, "effective_density_of_conduction_states_at_300_K_per_cm3": 3.7e+20, "conduction_bottom_at": "zone-boundary point k = (0.5, 0.5, −0.5)", "distance_to_the_next_conduction_band_eV": 0.12, "hole_mass_mₑ": 9.1, "hole_masses_by_direction_mₑ": {"along b": 4.7, "normal to the ab plane": 9.6, "along a": "over 50"}, "hole_density_of_states_mass_mₑ": 13, "effective_density_of_valence_states_at_300_K_per_cm3": 1.2e+21, "valence_top_at": "zone-boundary point k = (0.5, 0, 0)", "distance_to_the_next_valence_band_eV": 0.22}, "structure": {"cell": {"a": 4.399, "b": 7.411, "c": 5.56, "beta": 96.06}, "sites": [["Ag", "2i", 0, 0.254, 0], ["Pb", "1g", 0.5, 0, 0.5], ["Ti", "1h", 0.5, 0.5, 0.5], ["F", "2m", 0.0014, 0, 0.2576], ["F", "2n", 0.1403, 0.5, 0.292], ["F", "4o", 0.376, 0.3108, 0.6964]], "relaxed_in": "r²SCAN", "starting_structure": "a calculated one from the Alexandria database"}, "ground_state": {"method": "r²SCAN", "program": "dft", "energy_above_hull_meV_per_atom": 53, "magnetic_order": "none"}, "notes_on_the_results": {"notes": ["Holes, whose edge lies at the zone-boundary point k = (0.5, 0, 0): 4.74 mₑ along b, 9.61 normal to the ab plane and 77 along a, with a harmonic mean of 9.15. Their density-of-states mass, with all bands and valleys, is 12.9 mₑ. At the edge's own wavevector, the next band lies 0.39 eV lower. Among the states within 0.1 eV of the edge, that vertical distance falls to about 0.22 eV.", "The gap of these bands, 1.99 eV, is well under HSE06's with spin–orbit coupling, 3.45, so their edges may be other states than the real ones, or have other shapes."], "on_the_method": {"known_error": "We have no test on bands as narrow as its electrons' and holes', whose masses depend strongly on the functional, and whose real carriers often hop as small polarons."}}, "run_times": {"this_property": ["r²SCAN single point with band energies, 4 runs (12 atoms, 48 k-points): from 10 s (bands at 100 k-points) to 20 s (bands at 320 k-points) on 16 vCPUs (Intel Xeon), summing to 53 s.", "r²SCAN single point with band energies (12 atoms, 48 k-points, bands at 1 k-point): 11 s on 4 vCPUs (Intel Xeon).", "BoltzTraP2, band interpolation and Boltzmann transport (12 atoms, 5 bands, 352 irreducible k-points): 5 s on 4 vCPUs (Intel Xeon).", "Together these used 15 vCPU-minutes."]}}